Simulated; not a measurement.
{"formula": "Ca2Ir4AlGe3", "space_group": "P-4m2", "property": "electric field gradients and quadrupole couplings", "method": {"name": "r²SCAN", "program": "dft", "known_error": "These runs use's own PAW data, which differ from the ground state's."}, "notes": ["The gradients are for atoms at rest. Vzz is the tensor's principal value of largest size. A coupling is the size of eQVzz/h, for the isotope's tabulated quadrupole moment Q (Stone, IAEA, INDC(NDS)-0833, 2021). A site's number counts its element's sites in the structure's order.", "Spin–orbit coupling is left out, which can move the gradients at and beside Ir. In our tests it moved some heavy elements' by next to nothing, and Bi's in Bi₂Se₃ by over half."], "caution": "Some of these results are doubtful; see the notes after them.", "values": {"sites": {"Ca": {"Vzz_1e21_V_per_m2": 0.81, "asymmetry": 0.41, "isotope": "43Ca", "quadrupole_coupling_size_MHz": 0.798, "highest_NQR_line_MHz": 0.168}, "Ir1": {"Vzz_1e21_V_per_m2": 18.3, "asymmetry": 0.0, "Vzz_axis": "along c", "isotope": "191Ir", "quadrupole_coupling_size_MHz": 362, "highest_NQR_line_MHz": 181}, "Ir2": {"Vzz_1e21_V_per_m2": 18.4, "asymmetry": 0.0, "Vzz_axis": "along c", "isotope": "191Ir", "quadrupole_coupling_size_MHz": 363, "highest_NQR_line_MHz": 182}, "Ir3": {"Vzz_1e21_V_per_m2": -15.9, "asymmetry": 0.53, "Vzz_axis": "along c (towards a neighbouring Ge)", "isotope": "191Ir", "quadrupole_coupling_size_MHz": 314, "highest_NQR_line_MHz": 164}, "Al": {"Vzz_1e21_V_per_m2": -0.88, "asymmetry": 0.0, "isotope": "27Al", "quadrupole_coupling_size_MHz": 3.12, "highest_NQR_line_MHz": 0.936}, "Ge1": {"Vzz_1e21_V_per_m2": -3.54, "asymmetry": 0.0, "isotope": "73Ge", "quadrupole_coupling_size_MHz": 16.8, "highest_NQR_line_MHz": 2.8}, "Ge2": {"Vzz_1e21_V_per_m2": -4.85, "asymmetry": 0.04, "isotope": "73Ge", "quadrupole_coupling_size_MHz": 23.0, "highest_NQR_line_MHz": 3.83}}}, "structure": {"cell": {"a": 4.144, "c": 10.407}, "sites": [["Ca", "2g", 0, 0.5, 0.2454], ["Ir", "1a", 0, 0, 0], ["Ir", "1b", 0.5, 0.5, 0], ["Ir", "2g", 0, 0.5, 0.6337], ["Al", "1c", 0.5, 0.5, 0.5], ["Ge", "1d", 0, 0, 0.5], ["Ge", "2g", 0, 0.5, 0.8716]], "relaxed_in": "r²SCAN", "starting_structure": "a calculated one from the Alexandria database"}, "ground_state": {"method": "r²SCAN", "program": "dft", "energy_above_hull_meV_per_atom": 37, "magnetic_order": "none"}, "notes_on_the_results": {"notes": ["By Löwdin's projections in the DFT code, Ir1's d orbitals hold 8.13 electrons, and dxy + dx²−y² − (dxz + dyz)/2 − dz² is −0.22, with z along the axis of Vzz; Ir2's d orbitals hold 8.12 electrons, and dxy + dx²−y² − (dxz + dyz)/2 − dz² is −0.21, with z along the axis of Vzz; Ir3's d orbitals hold 8.26 electrons, and dxy + dx²−y² − (dxz + dyz)/2 − dz² is +0.11, with z along the axis of Vzz. These counts move charge from anions to cations, so they compare only between sites with like neighbours, and to about 0.03 electron. A positive imbalance makes Vzz more positive, but uneven p orbitals, which aren't counted, often outweigh it.", "The gradient at Ir1, Ir2 and Ir3 is less sure than the known error says.", "At Ca, Al, Ge1 and Ge2, a coarser mesh of k-points may change the gradient by up to a quarter, or by 0.04 × 10²¹ V/m² where it is small."]}, "run_times": {"this_property": ["r²SCAN single point with electric field gradients (10 atoms, 2,250 k-points): 1.9 min on 4 vCPUs (Intel Xeon).", "r²SCAN single point with electric field gradients on a coarser k-mesh as a check (10 atoms, 1,014 k-points): 1.8 min on 4 vCPUs (Intel Xeon).", "r²SCAN single point (10 atoms, 486 k-points): 60 s on 4 vCPUs (Intel Xeon).", "Together these used 19 vCPU-minutes."]}}